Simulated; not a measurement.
{"material": "amorphous Si₇₀B₂₅Zr₅ oxynitride with 55% N", "family": "silicate glasses and oxynitrides", "design": {"base": "Si", "second": "Zr", "second_percent": 5, "third": "B", "third_percent": 25, "fourth": null, "fourth_percent": 0, "nitrogen": 55}, "nominal_atomic_percent": {"B": 10.12, "N": 32.74, "O": 26.79, "Si": 28.33, "Zr": 2.02}, "method": "One cell of this glass, which learned potentials quenched from the melt and DFT then relaxed. One cell's values scatter about the glass's. Springs kept the hot anions from pairing. So fast a quench leaves more disorder than a real glass has, and the composition may really crystallise or unmix. VASP then calculated the cells in r²SCAN+rVV10 at one k-point, without spin. A cell counts as relaxed if no force is over 0.15 eV/Å. A learned potential proposes how the ions follow a strain or a field, and directions in which it slides are pinned. That can leave one cell's modulus a fifth too high. The moduli are Voigt's averages, an upper bound. Neighbours are counted within 1.32 times the cation's usual distance to its three nearest anions, and their means are over the cations. The mean bond length averages each kind of bond's median. The formation energy is from the elements' crystals and molecules, whose runs had their own cutoff and k-meshes, with no correction. The electrons' responses are plain r²SCAN's. The spectrum is of independent electrons on a finer mesh, with the empty bands raised by HSE06's shift. Tauc's line is fitted where α is 30,000 to 200,000 per cm, and no gap is given where it ends well below the cells' lowest transitions. The index is at 633 nm, from ε∞ in a finite field, with that spectrum's dispersion.", "check_against_measurements": {"summary": "Against measurements on dense films and bulk glasses of oxides and oxynitrides, this method's mean error, and its root-mean-square error in a change, were: density 1% low and 5% (45 cases); Young's modulus 18% low and 21% (29 cases); index 1% high and 3% (34 cases); dielectric constant κ 3% low and 37% (76 cases); Tauc gap 13% low and 23% (31 cases, and 1 with no value). Over amorphous materials of all sorts, they were 1% high and 2% for 50 bond lengths, and 1% high and 13% for 53 coordination numbers. No formation energy or thermal conductivity was compared.", "properties": {"density": {"bar": "met", "least_change_taken_as_resolved": "12%"}, "Young's modulus": {"bar": "missed, with an error in a change of 21% (23% among films), against a bar of 11% and 64% for predicting no change", "least_change_taken_as_resolved": "26%"}, "refractive index": {"bar": "missed, with an error in a change of 4.1% among films, against a bar of 3.5% and 19% for predicting no change", "least_change_taken_as_resolved": "7%"}, "dielectric constant κ": {"bar": "missed, with an error in a change of 37% (45% among films), against a bar of 15% and 90% for predicting no change", "least_change_taken_as_resolved": "57%"}, "Tauc gap": {"bar": "missed, with an error in a change of 23%, against a bar of 9% and 39% for predicting no change", "least_change_taken_as_resolved": "26%"}, "mean bond length": {"bar": "missed, with an error in a change of 2.7% among films, against a bar of 2% and 22% for predicting no change", "least_change_taken_as_resolved": "4%"}, "mean coordination number": {"bar": "missed, with an error in a change of 13% (15% among films), against a bar of 10% and 69% for predicting no change", "least_change_taken_as_resolved": "17%"}}}, "caution": "Some of these results are doubtful; see the notes after them.", "atoms_in_the_cell": {"B": 10, "N": 32, "O": 27, "Si": 28, "Zr": 2}, "density_g_per_cm3": 2.57, "youngs_modulus_gpa": 120.646, "mean_coordination": 3.775, "mean_bond_length_angstrom": 1.679, "formation_energy_ev_per_atom": -1.791, "static_dielectric_constant": 5.841, "refractive_index": 1.757, "tauc_gap_ev": 4.21, "bulk_modulus_gpa": 77.558, "shear_modulus_gpa": 48.619, "electronic_dielectric_constant": 3.013, "hse06_gap_between_levels_at_gamma_ev": 4.587, "failures": [], "structure_from_the_learned_potential": {"cubic_cell_side_angstrom": 10.836, "positions_angstrom": {"B": [[0.516, 5.711, 8.744], [5.966, 5.159, 10.425], [6.559, 8.435, 4.551], [7.909, 8.834, 2.672], [10.623, 1.821, 9.909], [2.857, 6.045, 7.234], [1.644, 1.948, 0.78], [4.197, 6.547, 1.986], [5.068, 10.717, 10.431], [8.338, 0.67, 0.905]], "N": [[0.419, 0.295, 6.891], [5.4, 8.776, 5.344], [6.752, 9.11, 3.238], [0.692, 1.321, 10.764], [7.381, 1.733, 1.004], [4.953, 3.074, 5.276], [4.781, 1.478, 10.575], [2.604, 1.056, 1.366], [2.4, 1.99, 6.27], [8.423, 5.016, 4.529], [4.134, 9.792, 0.12], [3.363, 9.785, 6.48], [9.784, 2.318, 9.064], [9.181, 0.586, 2.135], [1.731, 6.266, 8.103], [9.111, 8.575, 2.083], [10.466, 6.903, 8.892], [6.067, 6.243, 9.777], [6.616, 4.871, 2.9], [4.913, 2.647, 2.532], [3.18, 4.751, 6.682], [8.496, 0.051, 8.263], [7.366, 1.865, 4.037], [6.997, 2.503, 9.158], [4.769, 1.839, 7.652], [5.812, 4.026, 0.363], [8.701, 10.441, 0.067], [7.712, 2.272, 6.829], [2.763, 3.23, 9.016], [4.709, 0.729, 4.835], [2.686, 0.401, 8.87], [7.488, 7.298, 4.772]], "O": [[9.872, 6.452, 6.315], [8.799, 0.04, 5.649], [5.398, 5.715, 5.212], [0.487, 4.614, 9.522], [2.457, 5.575, 10.78], [3.471, 9.461, 3.56], [0.492, 6.842, 1.43], [10.238, 7.005, 3.864], [3.084, 7.374, 1.688], [5.578, 8.318, 8.038], [6.258, 10.541, 9.812], [5.813, 4.337, 7.403], [4.028, 5.212, 2.131], [1.809, 3.323, 0.777], [5.232, 0.258, 2.14], [7.823, 6.778, 7.757], [9.59, 8.798, 7.16], [1.35, 9.148, 8.173], [5.349, 7.199, 2.098], [7.707, 8.436, 9.547], [10.046, 2.188, 5.325], [1.803, 8.022, 10.31], [8.98, 5.845, 1.89], [3.643, 7.103, 6.901], [0.647, 3.381, 7.09], [0.478, 9.669, 1.067], [9.018, 3.31, 2.414]], "Si": [[3.715, 1.74, 9.039], [4.089, 1.766, 6.043], [1.162, 7.722, 8.799], [6.344, 2.438, 10.682], [4.173, 9.967, 4.925], [8.38, 1.795, 8.397], [8.449, 1.642, 5.425], [6.256, 2.78, 7.634], [5.318, 4.22, 2.037], [2.267, 3.425, 7.317], [9.368, 7.256, 7.621], [1.911, 4.137, 10.22], [4.247, 1.391, 1.541], [6.804, 5.735, 4.412], [4.805, 4.521, 6.118], [9.973, 7.058, 2.27], [8.217, 1.909, 2.545], [8.336, 4.693, 2.845], [9.798, 10.02, 1.344], [2.028, 10.482, 7.466], [9.592, 10.397, 7.008], [4.532, 8.443, 6.811], [5.588, 2.019, 4.044], [9.085, 6.532, 4.922], [6.707, 7.394, 8.785], [0.551, 1.92, 6.274], [7.79, 10.033, 9.549], [1.904, 6.894, 0.674]], "Zr": [[4.715, 9.151, 2.038], [2.06, 10.372, 10.767]]}}, "structure_relaxed_by_dft": {"cubic_cell_side_angstrom": 10.814, "positions_angstrom": {"B": [[0.514, 5.691, 8.717], [5.9, 5.162, 10.383], [6.561, 8.474, 4.53], [7.933, 8.823, 2.682], [10.611, 1.779, 9.842], [2.871, 6.04, 7.231], [1.611, 1.897, 0.765], [4.123, 6.517, 2.232], [5.076, 10.681, 10.415], [8.344, 0.671, 0.877]], "N": [[0.414, 0.295, 6.861], [5.392, 8.799, 5.326], [6.77, 9.151, 3.215], [0.658, 1.264, 10.73], [7.377, 1.73, 0.99], [4.941, 3.078, 5.246], [4.771, 1.468, 10.546], [2.587, 1.025, 1.342], [2.388, 1.992, 6.266], [8.342, 5.033, 4.483], [4.164, 9.742, 0.133], [3.342, 9.764, 6.467], [9.809, 2.281, 8.96], [9.183, 0.586, 2.127], [1.731, 6.26, 8.073], [9.133, 8.556, 2.082], [10.436, 6.89, 8.88], [5.961, 6.298, 9.808], [6.6, 4.874, 2.804], [4.899, 2.632, 2.5], [3.192, 4.752, 6.661], [8.465, 0.034, 8.22], [7.342, 1.855, 4.013], [6.999, 2.505, 9.129], [4.768, 1.851, 7.624], [5.74, 4.005, 0.312], [8.738, 10.421, 0.049], [7.699, 2.264, 6.798], [2.752, 3.216, 8.991], [4.674, 0.741, 4.81], [2.701, 0.389, 8.842], [7.482, 7.329, 4.739]], "O": [[9.817, 6.396, 6.319], [8.778, 0.031, 5.614], [5.384, 5.725, 5.164], [0.486, 4.599, 9.503], [2.481, 5.531, 10.76], [3.432, 9.48, 3.535], [0.543, 6.814, 1.453], [10.232, 6.961, 3.869], [3.127, 7.361, 1.673], [5.588, 8.354, 8.029], [6.282, 10.536, 9.821], [5.823, 4.347, 7.368], [3.981, 5.171, 2.167], [1.767, 3.279, 0.765], [5.213, 0.252, 2.164], [7.778, 6.754, 7.772], [9.563, 8.759, 7.12], [1.312, 9.158, 8.199], [5.181, 7.168, 2.706], [7.702, 8.408, 9.567], [10.024, 2.182, 5.294], [1.824, 7.975, 10.284], [8.992, 5.829, 1.86], [3.676, 7.094, 6.922], [0.644, 3.418, 7.041], [0.515, 9.629, 1.066], [9.022, 3.301, 2.409]], "Si": [[3.715, 1.735, 9.007], [4.077, 1.778, 6.022], [1.148, 7.706, 8.78], [6.327, 2.423, 10.65], [4.14, 9.961, 4.909], [8.369, 1.782, 8.361], [8.425, 1.635, 5.394], [6.256, 2.787, 7.603], [5.283, 4.203, 1.998], [2.266, 3.439, 7.294], [9.329, 7.223, 7.619], [1.898, 4.108, 10.202], [4.223, 1.367, 1.527], [6.744, 5.804, 4.292], [4.813, 4.535, 6.08], [9.984, 7.037, 2.268], [8.212, 1.902, 2.531], [8.321, 4.685, 2.813], [9.812, 10.003, 1.346], [2.014, 10.464, 7.452], [9.567, 10.358, 6.973], [4.54, 8.444, 6.795], [5.566, 2.011, 4.013], [9.048, 6.511, 4.914], [6.677, 7.394, 8.795], [0.539, 1.932, 6.261], [7.801, 10.008, 9.533], [1.943, 6.856, 0.672]], "Zr": [[4.731, 9.123, 2.078], [2.078, 10.31, 10.718]]}}, "notes_on_the_results": {"known_limit": "Over the 6 cells of amorphous Si₇₀B₂₅Zr₅ oxynitride with 55% N, 5 of the 61 B atoms have only two neighbours. The learned potential's fast quench often leaves such atoms, so boron's coordination here, and the properties that depend on it, needn't be a real glass's."}, "run_times": ["melt and quench on the learned potential PET-MAD-S 1.6 (with VASP's single points, to correct its pressure), 6 runs (96 to 104 atoms): 6,029 to 6,656 s each on 4 vCPUs (AMD EPYC).", "r²SCAN+rVV10 relaxation in VASP, 6 runs (96 to 104 atoms): 163 to 772 s each on 16 vCPUs (AMD EPYC).", "r²SCAN response to a field in VASP, 4 runs (96 to 104 atoms): 722 to 1,218 s each on 16 vCPUs (AMD EPYC, Intel Xeon).", "r²SCAN+rVV10 force constants in VASP, 4 runs (96 to 104 atoms): 462 to 734 s each on 16 vCPUs (AMD EPYC).", "r²SCAN+rVV10 elastic constants in VASP, 6 runs (96 to 104 atoms): 594 to 1,193 s each on 16 vCPUs (AMD EPYC, Intel Xeon).", "HSE06 levels in VASP, 4 runs (96 to 104 atoms): 104 to 141 s each on 16 vCPUs (AMD EPYC, Intel Xeon).", "r²SCAN optical spectrum in VASP, 4 runs (96 to 104 atoms): 407 to 693 s each on 16 vCPUs (AMD EPYC, Intel Xeon)."]}